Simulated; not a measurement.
{"formula": "MnCoP2", "space_group": "P2_1/m", "property": "magnetic ground state among collinear orders", "method": {"name": "r²SCAN", "program": "dft", "known_error": "On metals of V to Ni other than oxides and halides in our tests, it told rightly whether a magnet has a net moment or is an antiferromagnet in 82 of 96, made strong magnets' net moments 14% too large on average, and gave moments to 13 of 22 that have no magnetic order. Its competing phases and elements may have used any of our builds. Put on one zero, their energies agreed within 0.13 meV per atom in nine of ten, but about one magnetic run in fifty ended in another state."}, "notes": ["The moments are spins alone, and a site's is that within a sphere whose radius is about 0.4 of its atom's shortest bond.", "A label such as P2 counts that element's sites, in the structure's order.", "r²SCAN puts the magnetic metals Cr, Fe and Co too low in energy beside many of their compounds, so one that has been made can seem unstable, most of all where that element is among its competing phases.", "Plain r²SCAN's moments in the antiferromagnetic metals that we tested were about right where the measured ones are large, but 1 to 2 μB too high where those are about 2 μB or less. Plain r²SCAN also gives moments, small or large, to many metals that have no magnetic order."], "caution": "Some of these results are doubtful; see the notes after them.", "values": {"magnetic_order": "antiferromagnetic", "kind_of_order_is_decided_in_this_method": true, "net_moment_μB_per_formula_unit": 0.0, "site_moments_μB": {"Mn": [1.77, -1.77], "Co": [0.08, -0.08], "P2": [0.06, -0.06]}, "list_of_orders": [{"order": "the ground state's order (spins opposed in none of the Mn–Mn pairs at 2.74 Å, all at 3.81 Å and all at 5.08 Å)", "energy_meV_per_magnetic_atom": -32}, {"order": "spins opposed in none of the Mn–Mn pairs at 2.74 Å, all at 3.81 Å and none at 5.08 Å", "energy_meV_per_magnetic_atom": -26}, {"order": "parallel spins (1.3 μB on Mn)", "energy_meV_per_magnetic_atom": 0}, {"order": "spins opposed in none of the Mn–Mn pairs at 2.74 Å, none at 3.81 Å and all at 5.08 Å (1.3 μB on Mn)", "energy_meV_per_magnetic_atom": 8.3}, {"order": "spins opposed in all of the Mn–Mn pairs at 2.74 Å, all at 3.81 Å and all at 5.08 Å", "energy_meV_per_magnetic_atom": 53}]}, "structure": {"cell": {"a": 5.098, "b": 3.202, "c": 5.708, "beta": 90.42}, "sites": [["Mn", "2e", 0.0011, 0.25, 0.197], ["Co", "2e", 0.5006, 0.25, 0.2951], ["P", "2e", 0.1933, 0.25, 0.5714], ["P", "2e", 0.6894, 0.25, 0.9227]], "relaxed_in": "r²SCAN", "starting_structure": "a calculated one from the Open Quantum Materials Database"}, "ground_state": {"method": "r²SCAN", "program": "dft", "energy_above_hull_meV_per_atom": 52}, "notes_on_the_results": {"notes": ["By their coarse meshes of k-points, the list's energies can be several meV off.", "Spins are parallel out to 3.20 Å, and opposed in all of the Mn–Mn pairs at 3.81 Å and in all at 5.10 Å. The spins form (101) layers 1.5 to 2.3 Å apart, two up and two down.", "This is the lowest state found from 18 collinear starts. The list's distances and energies, per Mn, are from rougher runs with fewer k-points, on the structure relaxed from parallel spins. With the two compared states relaxed and with the full k-points, this state lies 39 meV per Mn below parallel spins. The list leaves out further states, from +62 up."]}}